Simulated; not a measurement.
{"formula": "YCu2Zn10", "space_group": "Fmmm", "property": "electric field gradients and quadrupole couplings", "method": {"name": "r²SCAN", "program": "dft", "known_error": "In our tests on 74 crystals, 83 quadrupole couplings of various elements lay typically 10% from the measured ones, and within 25% four times in five, though small ones can be far off."}, "notes": ["The gradients are for atoms at rest. Vzz is the tensor's principal value of largest size. A coupling is the size of eQVzz/h, for the isotope's tabulated quadrupole moment Q (Stone, IAEA, INDC(NDS)-0833, 2021). A site's number counts its element's sites in the structure's order."], "caution": "Some of these results are doubtful; see the notes after them.", "structure": {"cell": {"a": 4.962, "b": 12.379, "c": 12.407}, "sites": [["Y", "4a", 0, 0, 0], ["Cu", "8e", 0.25, 0.25, 0], ["Zn", "8d", 0.25, 0, 0.25], ["Zn", "16m", 0, 0.112, 0.3926], ["Zn", "16m", 0, 0.1792, 0.1718]], "relaxed_in": "r²SCAN", "starting_structure": "a calculated one from the Alexandria database"}, "values": {"sites": {"Y": {"Vzz_1e21_V_per_m2": -2.52, "asymmetry": 0.52}, "Cu": {"Vzz_1e21_V_per_m2": -1.28, "asymmetry": 0.68, "Vzz_axis": "towards a neighbouring Cu", "isotope": "63Cu", "quadrupole_coupling_size_MHz": 6.8, "highest_NQR_line_MHz": 3.66}, "Zn1": {"Vzz_1e21_V_per_m2": 1.53, "asymmetry": 0.55, "isotope": "67Zn", "quadrupole_coupling_size_MHz": 4.52, "highest_NQR_line_MHz": 1.29}, "Zn2": {"Vzz_1e21_V_per_m2": 2.59, "asymmetry": 0.46, "isotope": "67Zn", "quadrupole_coupling_size_MHz": 7.65, "highest_NQR_line_MHz": 2.21}, "Zn3": {"Vzz_1e21_V_per_m2": 2.52, "asymmetry": 0.68, "isotope": "67Zn", "quadrupole_coupling_size_MHz": 7.42, "highest_NQR_line_MHz": 2.07}}}, "ground_state": {"method": "r²SCAN", "program": "dft", "energy_above_hull_meV_per_atom": 29, "magnetic_order": "none"}, "notes_on_the_results": {"notes": ["By Löwdin's projections, Cu's d orbitals hold 9.80 electrons, and dxy + dx²−y² − (dxz + dyz)/2 − dz² is +0.01, with z along the axis of Vzz. These counts move charge from anions to cations, so they compare only between sites with like neighbours, and to about 0.03 electron. A positive imbalance makes Vzz more positive, but uneven p orbitals, which aren't counted, often outweigh it.", "At Y, Zn1, Zn2 and Zn3, a coarser mesh of k-points may change the gradient by up to a quarter, or by 0.04 × 10²¹ V/m² where it is small."]}, "run_times": {"this_property": ["r²SCAN single point with electric field gradients, 2 runs (13 atoms): 12 s (500 k-points) and 23 s (1,215 k-points) on 16 vCPUs (AMD EPYC).", "r²SCAN single point (13 atoms, 500 k-points): 21 s on 16 vCPUs (AMD EPYC).", "Together these used 15 vCPU-minutes."]}}